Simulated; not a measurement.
{"material": "YPt2Si2", "structure_type": "space group I4/mmm", "space_group": "I4/mmm (139)", "method": "Plane-wave PAW DFT, on a perfect, fully ordered crystal. r²SCAN, PBEsol and RPBE each relaxed it at 0 K within its space group, and searched its primitive cell for a lower electronic or magnetic state. Each keeps its own lattice. The main method is r²SCAN, whose lattice and moments any further method takes, with no such search. Spin–orbit coupling is left out unless it's named. The linearised Boltzmann equation was solved with harmonic phonons and their couplings from density-functional perturbation theory. It leaves out thermal expansion, anharmonicity, defects, and scattering by other electrons or by spins. A mean resistivity is that of the mean conductivity. A mean free path is the Fermi surface's ρλ over the resistivity, unless it's weighted by the current.", "lab_check": "This method missed its lab check. At room temperature the main method differed from the measured phonon-limited resistivities of 10 compounds by a factor of 1.6 on average (7 too low). Studies of one compound can differ by 70%. It differed from 16 less certain values, most of which include defects' resistance, by a factor of 1.9 on average (15 too low).", "conventional_cell_by_method": {"r²SCAN": {"a_A": 4.174, "c_A": 9.8207}, "PBEsol": {"a_A": 4.1208, "c_A": 9.8831}, "RPBE": {"a_A": 4.2289, "c_A": 9.8996}}, "primitive_cell_in_r²SCAN": {"vectors_A": [[-2.087, 2.087, 4.9103], [2.087, -2.087, 4.9103], [2.087, 2.087, -4.9103]], "fractional_sites": [["Y", 0.0, 0.0, 0.0], ["Pt", 0.75, 0.25, 0.5], ["Pt", 0.25, 0.75, 0.5], ["Si", 0.3812, 0.3812, 0.0], ["Si", 0.6188, 0.6188, 0.0]]}, "doubts": ["Some of these results are doubtful; see the notes after them."], "no_result_at_295_K": {"r²SCAN": "Its harmonic phonons have imaginary modes, of up to 7.1i meV, beside which the resistivity has no converged value. With any such modes left out, the bulk's mean came to 44.7 µΩ cm at 295 K, which may be far off.", "PBEsol": "Its harmonic phonons have imaginary modes, of up to 6.5i meV, beside which the resistivity has no converged value. With any such modes left out, the bulk's mean came to 35.3 µΩ cm at 295 K, which may be far off.", "RPBE": "Its harmonic phonons have imaginary modes, of up to 6.4i meV, beside which the resistivity has no converged value. With any such modes left out, the bulk's mean came to 50.5 µΩ cm at 295 K, which may be far off.", "r²SCAN with spin–orbit coupling": "Its harmonic phonons have imaginary modes, of up to 6.2i meV, beside which the resistivity has no converged value. With any such modes left out, the bulk's mean came to 50 µΩ cm at 295 K, which may be far off."}, "no_result_at_373_K": {"r²SCAN": "Its harmonic phonons have imaginary modes, of up to 7i meV, beside which the resistivity has no converged value. With any such modes left out, the bulk's mean came to 57.1 µΩ cm at 373 K, which may be far off.", "PBEsol": "Its harmonic phonons have imaginary modes, of up to 6.3i meV, beside which the resistivity has no converged value. With any such modes left out, the bulk's mean came to 45.3 µΩ cm at 373 K, which may be far off.", "RPBE": "Its harmonic phonons have imaginary modes, of up to 6.2i meV, beside which the resistivity has no converged value. With any such modes left out, the bulk's mean came to 64.6 µΩ cm at 373 K, which may be far off.", "r²SCAN with spin–orbit coupling": "Its harmonic phonons have imaginary modes, of up to 6.1i meV, beside which the resistivity has no converged value. With any such modes left out, the bulk's mean came to 64 µΩ cm at 373 K, which may be far off."}, "no_result_at_673_K": {"r²SCAN": "Its harmonic phonons have imaginary modes, of up to 6.3i meV, beside which the resistivity has no converged value. With any such modes left out, the bulk's mean came to 107 µΩ cm at 673 K, which may be far off.", "PBEsol": "Its harmonic phonons have imaginary modes, of up to 5.5i meV, beside which the resistivity has no converged value. With any such modes left out, the bulk's mean came to 89 µΩ cm at 673 K, which may be far off.", "RPBE": "Its harmonic phonons have imaginary modes, of up to 5.5i meV, beside which the resistivity has no converged value. With any such modes left out, the bulk's mean came to 111 µΩ cm at 673 K, which may be far off.", "r²SCAN with spin–orbit coupling": "Its harmonic phonons have imaginary modes, of up to 5.8i meV, beside which the resistivity has no converged value. With any such modes left out, the bulk's mean came to 123 µΩ cm at 673 K, which may be far off."}, "notes_on_the_results": {"doubts": ["In PBEsol the program warned that its phonons hadn't converged with their meshes.", "Its lattice has imaginary harmonic phonons at 295 K in r²SCAN, PBEsol, RPBE and r²SCAN with spin–orbit coupling, of up to 7.1i meV. Whether the real crystal keeps this structure wasn't calculated."]}, "run_times": ["r²SCAN relaxation of the crystal, with a search for lower electronic states, in the DFT code (5 atoms): 278 s on 32 vCPUs (AMD EPYC).", "PBEsol relaxation of the crystal, with a search for lower electronic states, in the DFT code (5 atoms): 123 s on 32 vCPUs (AMD EPYC).", "RPBE relaxation of the crystal, with a search for lower electronic states, in the DFT code (5 atoms): 124 s on 32 vCPUs (AMD EPYC).", "r²SCAN phonons and phonon-limited resistivity, in the DFT code, 3 runs (5 atoms): 1,654 to 28,903 s each on 32 vCPUs (AMD EPYC, Intel Xeon).", "PBEsol phonons and phonon-limited resistivity, in the DFT code, 2 runs (5 atoms): 698 to 895 s each on 32 vCPUs (Intel Xeon).", "RPBE phonons and phonon-limited resistivity, in the DFT code, 2 runs (5 atoms): 1,295 to 1,980 s each on 32 vCPUs (AMD EPYC 9755, Intel Xeon).", "r²SCAN with spin–orbit coupling phonons and phonon-limited resistivity, in the DFT code, 2 runs (5 atoms): 15,322 to 17,903 s each on 32 vCPUs (AMD EPYC)."]}